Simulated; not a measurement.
{"fragment": "CH3CHCHC", "formula": "C4H5", "face": "Rh(211)", "about": "Part of a network of reactions for the thermal atomic layer deposition of Rh on itself. The slab was cut from the crystal at rev-vdW-DF2's lattice (a = 3.811 Å), and is 8.4 Å thick, with its lowest 50% of atoms held. It has (111) terraces three atoms wide, between (100) steps. In rev-vdW-DF2's tests of this slab with Cl, CO and an adatom, a finer k-mesh than the energies' moved an energy of adsorption by up to 0.02 eV (1.3%), a wider cell (where the site was the same) by 0.006 eV (0.4%), and more held layers by 0.03 eV (1.7%), where the percentages are of those energies' mean size. The clean slab has no moment in rev-vdW-DF2, but r²SCAN+rVV10 has a magnetic state that is 2 meV an atom lower, which isn't used.", "method": "Plane-wave PAW DFT. rev-vdW-DF2 made the structures and vibrations, from starts that learned potentials proposed, and r²SCAN+rVV10, optB88-vdW and RPBE are single points on those structures. optB88-vdW is close kin to rev-vdW-DF2, so their agreement shows little, and RPBE has no dispersion, so it binds large fragments too weakly. A star marks what is adsorbed. Each fragment is alone in its cell on a clean face, where a film that grows is crowded and rough. Energies are electronic, with no zero-point energy unless they say so. The slab is Rh72, with its lowest 36 atoms held, in a cell of 1.07 nm² by 25 Å, with a dipole correction. Its k-mesh is 2×2 shifted for structures and 3×3 for energies, which are extrapolated from a Gaussian smearing of 0.2 eV. Each energy had a search for lower electronic states. rev-vdW-DF2's also tested for a magnet, and the other methods have spin only where it found one. Free molecules and solids were relaxed in rev-vdW-DF2 too, in cells and meshes of their own, and each method has one cutoff for them and the slab. Atoms count as bonded within 1.22 times the sum of their covalent radii plus 0.1 Å, and hollows of different stacking aren't told apart. Wavenumbers are with the slab held still, so by the reduced mass the stretch of a bond to one of its atoms is too low, by up to about half where that atom is much the lighter.", "search": "The learned potential PET-MAD relaxed 112 starts, which were made by docking it at random sites. It then tried 64 changes to the lowest. Another learned potential relaxed 144 more starts. DFT relaxed 5 of the proposed structures.", "known_errors": ["Against 9 binding energies of H, O and small molecules on Ru, Rh and Ir, derived from measurements, the mean absolute error was 0.33 eV (29% of the mean size) in rev-vdW-DF2, 0.49 (43%) in r²SCAN+rVV10, 0.33 (29%) in optB88-vdW and 0.29 (25%) in RPBE. In rev-vdW-DF2, all of them were too strong. RPBE's error is mostly that of NH₃ and two alkanes, which it binds too weakly or not at all. In rev-vdW-DF2, 7 differences between them of over 0.2 eV (0.61 on average) were 25% off, and 100% had the right sign. So rev-vdW-DF2 missed our pass mark (0.2 eV and 25%, with differences under 50% off and 85% right in sign). Trends between faces are barely tested. No measured case had a halogen, a precursor or a large ligand, or was on Mo or a compound.", "A random 75 early fragments were searched again, about three times as hard and from another seed. In rev-vdW-DF2 that found a state over 0.1 eV lower (3% of a mean formation energy) in 6 of them, by at most 0.8 eV. The larger ones among them had had about 50 to 65 starts on PET-MAD, where later ones have 112."], "first_starts_that_became_something_else_on_PET-MAD": {"CH3CHCC* + H*": 1, "CH3CH(C)CH*": 1}, "formation_energy_eV": {"reaction": "4 CH4(g) → CH3CHCHC* + 5.5 H2(g)", "rev-vdW-DF2": 2.54, "r²SCAN+rVV10": 2.76, "optB88-vdW": 2.64, "RPBE": 4.0, "range": "1.46 eV, 49% of their mean size (0.22 eV without RPBE)", "signs": "agree"}, "in_rev-vdW-DF2": {"bonded": "C to 3 Rh; C to 2 Rh; C to 1 Rh", "bonds_to_the_slab_Å": {"C1–Rh(s)": [2.0, 2.0, 2.01], "C2–Rh(s)": [2.33, 2.51], "C4–Rh(s)": [2.12]}, "own_bonds_Å": {"C1–C2": 1.45, "C2–H3": 1.11, "C2–C4": 1.44, "C4–H5": 1.1, "C4–C6": 1.5, "C6–H7": 1.1, "C6–H8": 1.1, "C6–H9": 1.1}, "bader_charge_e": -0.34, "bader_charges_e": {"C1": -0.32, "C2": -0.12, "H3": 0.05, "C4": -0.07, "H5": 0.05, "C6": 0.03, "H7": 0.01, "H8": 0.01, "H9": 0.02}, "work_function_eV": {"clean": 5.15, "with_it": 4.63}, "d_band_centre_of_the_bonded_atoms_when_clean_eV": -1.76, "largest_move_of_a_slab_atom_Å": 0.15, "wavenumbers_cm-1": "59 132 169 226 259 283 398 432 466 589 740 825 901 997 1063 1106 1146 1223 1353 1359 1425 1437 2838 2910 2986 2997 3023", "poses_and_their_eV_above_it_on_the_structures_mesh": [["C to 3 Rh; C to 2 Rh; C to 1 Rh", 0.0], ["C to 3 Rh; C to 2 Rh; C to 1 Rh", 0.09], ["C to 3 Rh; C to 1 Rh (×2)", 0.11], ["C to 4 Rh; C to 1 Rh (×2)", 0.12]], "structure_Å": "C1 0.00 0.00 0.08; C2 -0.50 -0.76 1.20; H3 -1.36 -0.35 1.78; C4 0.24 -1.84 1.81; H5 1.33 -1.82 1.64; C6 -0.21 -2.42 3.12; H7 -1.31 -2.48 3.19; H8 0.15 -1.80 3.96; H9 0.20 -3.43 3.27; Rh(s) -1.25 0.67 -1.33; Rh(s) 0.88 -1.08 -1.36; Rh(s) 1.19 1.48 -0.57; Rh(s) -0.54 -2.81 0.10; Rh(s) -2.70 -1.10 0.04"}, "run_times": ["a search for a fragment's poses with the learned potential PET-MAD (81 atoms): 482 s on 16 vCPUs (AMD EPYC).", "relaxations with a learned potential, and not DFT (81 atoms): 19 s on one shared H100.", "rev-vdW-DF2 relaxation of a slab, 6 runs (72 to 81 atoms): 34 to 270 s each on 16 vCPUs (AMD EPYC, Intel Xeon).", "rev-vdW-DF2 single point on a slab, with a search for lower electronic states, 3 runs (72 to 81 atoms): 25 to 820 s each on 16 vCPUs (AMD EPYC, Intel Xeon).", "r²SCAN+rVV10 single point on a slab, with a search for lower electronic states, 2 runs (72 to 81 atoms): 122 to 219 s each on 16 vCPUs (AMD EPYC).", "optB88-vdW single point on a slab, with a search for lower electronic states, 2 runs (72 to 81 atoms): 38 to 92 s each on 16 vCPUs (AMD EPYC, Intel Xeon).", "RPBE single point on a slab, with a search for lower electronic states, 2 runs (72 to 81 atoms): 29 to 53 s each on 16 vCPUs (AMD EPYC).", "rev-vdW-DF2 force constants of an adsorbate by finite differences in the DFT code, 2 runs (81 atoms): 941 to 1,144 s each on 16 vCPUs (AMD EPYC, Intel Xeon)."]}